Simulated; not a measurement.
{"formula": "CsAg3Ca4F12", "space_group": "Im-3", "property": "band gap", "method": {"name": "HSE06, without phonons or spin–orbit coupling, but for the values that name the coupling", "program": "dft"}, "values": {"band_gap_eV": 4.48, "gap_type": "indirect", "valence_top_at": "H", "conduction_bottom_at": "Γ", "least_direct_gap_eV": 4.53, "least_direct_gap_at": "Γ", "band_gap_with_spin_orbit_eV": 4.42}, "structure": {"cell": {"a": 8.625}, "sites": [["Cs", "2a", 0, 0, 0], ["Ag", "6b", 0, 0.5, 0.5], ["Ca", "8c", 0.25, 0.25, 0.25], ["F", "24g", 0, 0.1919, 0.3001]], "relaxed_in": "r²SCAN", "starting_structure": "a calculated one from the Alexandria database"}, "ground_state": {"method": "r²SCAN", "program": "dft", "energy_above_hull_meV_per_atom": 66, "band_gap_eV": 2.97, "magnetic_order": "none"}, "notes_on_the_results": {"notes": ["The gap with spin–orbit coupling is HSE06's, less the 0.06 eV that the coupling takes from the gap in r²SCAN on this structure."], "on_the_method": {"known_error": "In our tests on ten ionic halides to which it gave 4 to 6 eV, HSE06 was 1.1 to 2.6 eV narrower than the measured band gap."}}, "run_times": {"this_property": ["HSE06 single point with band energies (20 atoms, 3×3×3 k-mesh, bands at 3 k-points): 33 s on 16 vCPUs (Intel Xeon).", "r²SCAN+SOC single point with band energies (20 atoms, 3×3×3 k-mesh, with a search for the band edges over many further k-points): 18 s on 16 vCPUs (Intel Xeon).", "Together these used 14 vCPU-minutes.", "Of these, the runs added for a study of the band edges with spin–orbit coupling (methods run: r²SCAN+SOC) used 4.8 vCPU-minutes.", "A calculation may also rest on runs that weren't added for it."]}}